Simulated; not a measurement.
{"formula": "In2Ge2O7", "space_group": "Fd-3m", "property": "point defect", "of": {"defect": "O vacancy", "site": ["O", "48f", 0.4214, 0.125, 0.125]}, "method": {"name": "r²SCAN supercell at one k-point, searched from several starting structures in PBEsol, corrected for its size, and set against HSE06's band edges", "program": "VASP 6.6.1, with our DFT code for the band edges and the permittivity, and pydefect 0.10.1 for the correction", "known_error": "Seven anion vacancies' levels were 0.6 eV from measured ones on average; formation energies were 0.5 eV off for Schottky and Frenkel pairs, nearly all in halides, and a like calculation of neutral oxygen vacancies was 0.8 eV off."}, "notes": ["The remaining notes are on the crystal's structure and ground state.", "The gap of an oxide of Zn, Cd, In or tetravalent Sn in r²SCAN is often half the real one."], "caution": "Some of these results are doubtful; see the notes after them.", "structure": {"origin_choice": 2, "cell": {"a": 9.738}, "sites": [["In", "16c", 0, 0, 0], ["Ge", "16d", 0.5, 0.5, 0.5], ["O", "8a", 0.125, 0.125, 0.125], ["O", "48f", 0.4214, 0.125, 0.125]], "relaxed_in": "r²SCAN", "starting_structure": "a calculated one from the Materials Project"}, "values": {"host_band_gap_eV": 3.09, "stable_charges": [2, 1, 0], "further_charges_may_be_stable": true, "transition_levels": [{"charges": "+2/+1", "above_valence_band_eV": 3.06, "below_conduction_band_eV": 0.03, "kind": "shallow donor"}, {"charges": "+1/0", "above_valence_band_eV": 3.08, "below_conduction_band_eV": 0.01, "kind": "shallow donor"}], "formation_energy_with_fermi_level_at_valence_band_top_eV": {"+2": -4.63, "+1": -1.57, "0": 1.51}, "formation_energy_with_fermi_level_in_mid_gap_eV": -1.54, "growth_for_these_energies": {"favours_the_defect": "most", "chemical_potentials_from_elements_at_0_K_eV": {"O": -2.75}, "in_equilibrium_with": ["elemental Ge", "solid In₂O₃ from the Materials Project"]}, "opposite_growth": {"chemical_potentials_from_elements_at_0_K_eV": {"O": -1.1}, "in_equilibrium_with": ["O₂ gas at 1000 K and 1 bar"], "adds_to_formation_energy_eV": 1.65}}, "ground_state": {"method": "r²SCAN", "program": "our DFT code", "energy_above_hull_meV_per_atom": 0, "magnetic_order": "none"}, "notes_on_the_results": {"notes": ["Charges from +2 to 0 were calculated, in a supercell of 88 atoms whose images lie 9.7 Å apart. There, at one mean-value k-point, away from Γ, VASP relaxed eight defect structures with PBEsol, and then, with r²SCAN, the best at each charge that the defect held. A relaxation stops, often at its first step in the second functional, once it is predicted to gain under 4 meV more in the first or 8 meV in the second, and that gain is counted. One that runs out of steps may have up to 50 meV left. The size correction (after Kumagai and Oba) uses a static permittivity of 19.8. Of two sites it is on the one that is lowest at a charge of +2, by 2.70 eV in PBEsol. Its other charges were started only there, and on another site its levels may differ.", "Aligned by the mean electrostatic potential, HSE06's valence-band top lies 0.80 eV below r²SCAN's, and its conduction-band bottom 0.21 eV above r²SCAN's, whose gap is 2.07 eV with the supercell's settings. Unless it is said below, a deep level stays put while those edges move, so its depth changes by that edge's shift.", "The level (+2/+1) is shallow: no deeper state of its electron was found by a search that began in PBEsol, and a hydrogen-like model with a calculated band mass of 0.23 free-electron masses binds it by roughly 0.032 eV. The level (+1/0) is shallow: no deeper state of its electron was found by a search that began in PBEsol, and a hydrogen-like model with a calculated band mass of 0.23 free-electron masses binds it by under 0.01 eV.", "At a charge of +2, its 2 nearest Ge (at first 1.88 Å away) move about 0.2 Å outwards.", "No run was made at a negative charge, since the search stops where PBEsol shows no level of the defect's own for more electrons, so such a state isn't ruled out.", "O₂ is taken as no richer than at 1000 K and 1 bar, and all else is at 0 K. With the Fermi level less than 2.31 eV above the valence-band top its energy is below zero, so it would form until it had pushed the Fermi level back.", "HSE06 often makes so wide a gap too narrow, by a few tenths of an eV or, in the widest, by over 2 eV, so levels may lie further from one edge or both than is given, and one just inside the true gap may be missed. The edges' error also passes into the formation energies of charged states, and of those with a shallow or localised carrier."]}, "run_times": {"this_property": ["Our DFT code, r²SCAN single point (22 atoms, 4×4×4 k-mesh): 5 s on 4 vCPUs (AMD EPYC 9R45).", "Our DFT code, HSE06 single point with band energies (22 atoms, 4×4×4 k-mesh, bands at 1 k-point): 37 s on 16 vCPUs (AMD EPYC).", "Our DFT code, r²SCAN single point with band energies (22 atoms, 5×5×5 k-mesh, bands at 4 k-points): 7 s on 4 vCPUs (AMD EPYC 9R45).", "Our DFT code, r²SCAN DFPT Γ-point phonons, permittivity and Born charges with their ground state (22 atoms, 4×4×4 k-mesh, further k-points of its own for the field's response): 2.2 min on 4 vCPUs (Intel Xeon).", "pydefect, finite-size charge corrections, 10 runs: 2 to 3 s each on 4 vCPUs, summing to 22 s.", "Its runs, timed or not, include those on the perfect crystal, and any on an element, but not those behind its hull of competing phases."]}}